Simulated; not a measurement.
{"formula": "Ca2IrPd3As4", "space_group": "P-4m2", "property": "plasma frequency and Fermi velocity", "method": {"name": "r²SCAN", "program": "The DFT code and BoltzTraP2 26.3.1", "known_error": "In our tests on 28 metals, its plasma frequencies missed the measured ones by 13% in the median and were mostly too high, most of all in the magnets Fe and FeSn, at 1.7 and 2.6 times the measured."}, "notes": ["BoltzTraP2 interpolated the bands from 680 irreducible k-points. The sums over the Fermi surface are at 300 K, without spin–orbit coupling. The plasma frequency is Drude's, unscreened. All electrons are taken to have one mean free path λ, which isn't calculated. Correlations that make electrons heavier are left out."], "structure": {"cell": {"a": 4.289, "c": 10.221}, "sites": [["Ca", "2g", 0, 0.5, 0.2509], ["Ir", "1a", 0, 0, 0], ["Pd", "1b", 0.5, 0.5, 0], ["Pd", "2g", 0, 0.5, 0.6333], ["As", "1c", 0.5, 0.5, 0.5], ["As", "1d", 0, 0, 0.5], ["As", "2g", 0, 0.5, 0.8703]], "relaxed_in": "r²SCAN", "starting_structure": "a calculated one from the Alexandria database"}, "values": {"plasma_frequency_eV": 3.73, "rms_fermi_velocity_1e5_m_per_s": 4.62, "resistivity_times_mean_free_path_1e-16_ohm_m2": 18.2, "lowest_plasma_frequency_eV": 3.04, "highest_plasma_frequency_eV": 4.03, "resistivity_times_mean_free_path_along_best_axis_1e-16_ohm_m2": 15.3, "resistivity_times_mean_free_path_along_worst_axis_1e-16_ohm_m2": 29.9}, "ground_state": {"method": "r²SCAN", "program": "dft", "energy_above_hull_meV_per_atom": 117, "magnetic_order": "none"}, "notes_on_the_results": {"notes": ["The plasma frequency is 4.03 eV in the ab plane and 3.04 along c, with a root mean square of 3.73. On their own k-mesh, these sums have 0.47 states per eV and atom at the Fermi level.", "The resistivity times λ is 15.3 × 10⁻¹⁶ Ω m² in the ab plane and 29.9 along c, with a harmonic mean of 18.2."]}, "run_times": {"this_property": ["r²SCAN single point with band energies (10 atoms, 256 k-points, bands at 50 k-points): 33 s on 4 vCPUs (Intel Xeon).", "r²SCAN single point with band energies, 6 runs (10 atoms, 256 k-points): from 12 s (bands at 126 k-points) to 35 s (bands at 320 k-points) on 16 vCPUs (AMD EPYC), summing to 2.5 min.", "BoltzTraP2, band interpolation and Boltzmann transport, 4 runs (10 atoms): from 5 s (5 bands, 50 irreducible k-points) to 8 s (6 bands, 680 irreducible k-points) on 4 vCPUs (Intel Xeon), summing to 25 s.", "Together these used 43 vCPU-minutes."]}}